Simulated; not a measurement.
{"formula": "Cd4Te3Se", "space_group": "Pmm2", "property": "orbital make-up of the electronic states", "method": {"name": "r²SCAN+rVV10, with Löwdin's projections of the states", "program": "our DFT code", "known_error": "In our tests on 61 crystals, our DFT code and VASP agreed within 0.05 eV on a centre and 1 point on a share nine times in ten, but another choice of orbitals often changes a share by 10 to 60% of itself, and typically moves a centre by 0.1 eV, or by 0.3 for an early metal's d and 0.7 for a metal's p."}, "notes": ["Our DFT code projects the states on free atoms' orbitals, made orthogonal by Löwdin's method, and our own script averages over energy, so counts and shares are approximate.", "A shell's centre is the mean energy of the middle 80% of its filled states, over all its element's atoms, and its marks are the means around their 10% and 90% points. Its count includes its share of the bonds, so a formally empty shell has one too.", "In our tests against measurement (in arXiv:1505.05245 and arXiv:2007.11150), r²SCAN put the d states of Zn and Cd 1.6 to 3.2 eV too high.", "Energies are from the valence-band top, and states are counted down to −17 eV. A shell may have gaps between its marks, so its centre is a mean and needn't be a level. Weight in a distant band can pull a mark far out, and the centre too.", "The shares of the highest filled and the lowest empty state are means over any states that are degenerate with them. Those within 0.3 eV can differ, since a flatter band nearby can outweigh that state.", "These states are calculated without spin–orbit coupling, which would split Se 4p and Te 5p.", "The remaining notes are on the crystal's structure and ground state.", "Without spin–orbit coupling, a narrow gap in r²SCAN+rVV10 of a compound of Sb, Te, Hg or Tl can be too wide as well as too narrow.", "With spin–orbit coupling a gap in r²SCAN+rVV10 is usually too narrow, so it needn't be nearer the real one than the gap without."], "caution": "Some of these results are doubtful; see the notes after them.", "structure": {"cell": {"a": 4.538, "b": 9.083, "c": 6.397}, "sites": [["Cd", "1a", 0, 0, 0], ["Cd", "1b", 0, 0.5, 0.0345], ["Cd", "2h", 0.5, 0.2619, 0.4997], ["Te", "1c", 0.5, 0, 0.2599], ["Te", "2g", 0, 0.258, 0.7591], ["Se", "1d", 0.5, 0.5, 0.2576]], "relaxed_in": "r²SCAN+rVV10", "starting_structure": "a calculated one from the Materials Project"}, "values": {"filled_shells": {"Cd 4d": {"electrons_per_atom": 10.0, "centre_eV": -8.29, "lower_mark_eV": -8.5, "upper_mark_eV": -7.9}, "Te 5s": {"electrons_per_atom": 1.9, "centre_eV": -10.76, "lower_mark_eV": -11.2, "upper_mark_eV": -7.3}, "Te 5p": {"electrons_per_atom": 5.1, "centre_eV": -1.96, "lower_mark_eV": -4.4, "upper_mark_eV": -0.7}, "Se 4p": {"electrons_per_atom": 5.2, "centre_eV": -2.42, "lower_mark_eV": -4.7, "upper_mark_eV": -1.0}}, "shares_within_0.3_eV_of_the_valence_band_top_percent": {"Te 5p": 81, "Se 4p": 12, "Cd 4d": 4, "the rest": 3}, "shares_within_0.3_eV_of_the_conduction_band_bottom_percent": {"Te 5s": 17, "Te 5p": 7, "Se 4p": 2, "the rest": 73}, "shares_of_the_highest_filled_state_percent": {"Te 5p": 86, "Se 4p": 8, "Cd 4d": 4, "the rest": 2}, "shares_of_the_lowest_empty_state_percent": {"Te 5s": 20, "the rest": 80}}, "ground_state": {"method": "r²SCAN+rVV10", "program": "our DFT code", "energy_above_hull_meV_per_atom": 8, "magnetic_order": "none"}, "notes_on_the_results": {"notes": ["At the conduction-band bottom the band is so light that few k-points lie near it, so the shares within 0.3 eV of it may be off by 10 points.", "The rest of the states lies in shells that aren't named, such as most elements' outer s, or in no orbital, as between the atoms. At the conduction-band bottom it is so large that the named shells are a poor description. Most metals' empty p shells aren't projected on, so their neighbours' counts and shares take in part of that weight.", "The remaining notes are on the crystal's structure and ground state.", "Learned potentials relaxed some other structures of this formula and put them higher, and DFT didn't calculate them, so one may still be lower."]}, "run_times": {"this_property": ["Our DFT code, r²SCAN+rVV10 single point with density of states (8 atoms, 140 k-points, 648-point k-mesh for the density of states): 36 s on 16 vCPUs (AMD EPYC)."]}}